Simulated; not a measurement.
{"formula": "ScNi7", "space_group": "P-6m2", "property": "magnetic ground state among collinear orders", "method": {"name": "r²SCAN", "program": "dft", "known_error": "On metals of V to Ni other than oxides and halides in our tests, it told rightly whether a magnet has a net moment or is an antiferromagnet in 82 of 96, made strong magnets' net moments 14% too large on average, and gave moments to 13 of 22 that have no magnetic order. Its competing phases and elements may have used any of our builds. Put on one zero, their energies agreed within 0.13 meV per atom in nine of ten, but about one magnetic run in fifty ended in another state."}, "notes": ["The moments are spins alone, and a site's is that within a sphere whose radius is about 0.4 of its atom's shortest bond.", "A label such as Ni1 counts that element's sites, in the structure's order.", "Moments that are too large can reverse the polarisation's sign, as they do in iron.", "In our tests r²SCAN made most magnetic metals' net moments too large, a few by over half. A weak moment can be several times too large, and even a large one may not be real."], "caution": "Some of these results are doubtful; see the notes after them.", "structure": {"cell": {"a": 5.084, "c": 4.102}, "sites": [["Sc", "1a", 0, 0, 0], ["Ni", "1d", "1/3", "2/3", 0.5], ["Ni", "3j", 0.4979, 0.5021, 0], ["Ni", "3k", 0.8226, 0.1774, 0.5]], "relaxed_in": "r²SCAN", "starting_structure": "a calculated one from the Alexandria database"}, "values": {"magnetic_order": "ferromagnetic", "kind_of_order_is_decided_in_this_method": true, "net_moment_μB_per_formula_unit": 3.44, "magnetisation_T": 0.44, "site_moments_μB": {"Sc": -0.13, "Ni1": 0.75, "Ni2": 0.52, "Ni3": 0.58}, "spin_polarisation_at_fermi_level_percent": -77, "list_of_orders": [{"order": "parallel spins", "energy_meV_per_magnetic_atom": 0}, {"order": "spins opposed in 2/3 of the Ni2–Ni2 pairs at 2.51 Å and none of the Ni1–Ni1 pairs at 4.10 Å", "energy_meV_per_magnetic_atom": 17.0}, {"order": "spins opposed in all of the Ni1–Ni1 pairs at 4.10 Å (0.6 μB on only 4/7 of the Ni)", "energy_meV_per_magnetic_atom": 24}]}, "ground_state": {"method": "r²SCAN", "program": "dft", "energy_above_hull_meV_per_atom": 106}, "notes_on_the_results": {"notes": ["By their coarse meshes of k-points, the list's energies can be several meV off.", "The polarisation is averaged over about 0.1 eV, and is negative since it favours the minority spin.", "This is the lowest state found from 12 collinear starts. The list's distances and energies, per Ni, are from rougher runs with fewer k-points, on the structure relaxed from parallel spins. With the two compared states relaxed and with the full k-points, the best other state lies 16.5 meV per Ni higher. The list leaves out the state without moments, which lies at +42."]}}